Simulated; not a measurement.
{"formula": "Li2PdH5", "space_group": "Cmcm", "property": "relaxed structure and formation energy", "method": {"name": "r²SCAN", "program": "dft", "known_error": "On compounds other than oxides and halides in our tests, it missed measured formation enthalpies by 0.06 eV per atom and volumes by 1.6% on average. Its competing phases and elements may have used any of our builds. Put on one zero, their energies agreed within 0.13 meV per atom in nine of ten, but about one magnetic run in fifty ended in another state."}, "notes": ["A learned potential took the relaxation's first steps, and DFT finished it. No distortion of lower symmetry was looked for, except any that an order of spins or orbitals brings, so the crystal may be unstable against one.", "The hull is built from a list of measured and predicted phases of these elements, in the same method. Most of those were relaxed by a learned potential and then loosely by DFT, which in a few left the potential's cell as it was.", "In our tests the cohesive energies of 22 transition metals missed by 0.4 eV per atom on average, and a compound carries its elements' errors in proportion.", "The states at the Fermi level are averaged over about 0.1 eV.", "The formation energy leaves out zero-point energy, which matters with so much hydrogen.", "A label such as H1 counts that element's sites, in the structure's order.", "The formation energy is relative to bcc Li, fcc Pd (ferromagnetic in r²SCAN, unlike the real metal; the moments lower that metal by about 10 meV per Pd atom) and H₂ molecules.", "Our list of phases has no other structure of this formula, so none was compared."], "structure": {"cell": {"a": 3.705, "b": 9.13, "c": 8.584}, "sites": [["Li", "8f", 0, 0.1518, 0.0815], ["Pd", "4c", 0, 0.819, 0.25], ["H", "4c", 0, 0.3183, 0.25], ["H", "8f", 0, 0.0538, 0.6181], ["H", "8f", 0, 0.3051, 0.6123]], "relaxed_in": "r²SCAN", "before_relaxation": {"source": "a calculated one from the Alexandria database", "space_group": "Cmcm", "cell": {"a": 3.718, "b": 9.065, "c": 8.525}, "sites": [["Li", "8f", 0, 0.1539, 0.0822], ["Pd", "4c", 0, 0.8199, 0.25], ["H", "4c", 0, 0.3212, 0.25], ["H", "8f", 0, 0.051, 0.6157], ["H", "8f", 0, 0.3068, 0.6104]]}}, "values": {"formation_energy_eV_per_atom": -0.261, "energy_above_hull_meV_per_atom": 51, "cohesive_energy_eV_per_atom": 2.63, "band_gap_eV": 0.0, "states_at_fermi_level_per_eV_per_atom": 0.04, "unenhanced_sommerfeld_coefficient_mJ_per_K2_per_mol_of_atoms": 0.09, "density_g_per_cm3": 2.87, "volume_Å3_per_atom": 9.07, "magnetic_order": "none", "dimensions_of_bonding": 3, "is_polar": false, "nearest_neighbours_Å": {"Pd–H": 1.62, "Li–H": 1.9}, "neighbours": {"Li": "6 H at 1.90 to 2.17 Å", "Pd": "6 H (2 at 1.62, 2 at 1.64 and 2 at 1.85 Å)", "H1": "2 Pd at 1.85 Å (180° apart) and 2 Li at 2.10 Å", "H2": "1 Pd at 1.62 Å and 2 Li at 1.90 and 1.93 Å", "H3": "1 Pd at 1.64 Å and 3 Li (2 at 1.91 and 1 at 2.17 Å)"}, "shortest_distances_of_other_pairs_Å": {"Li–Pd": 2.8, "Li–Li": 2.89, "Pd–Pd": 3.7}, "lowest_mixture_of_other_formulas": [{"formula": "LiPdH2", "space_group": "I4_1/amd", "share_of_atoms": 0.5, "formation_energy_eV_per_atom": -0.39, "structure_is_from": "OQMD"}, {"formula": "LiH", "space_group": "Fm-3m", "share_of_atoms": 0.25, "formation_energy_eV_per_atom": -0.468, "structure_is_from": "the Materials Project"}, {"formula": "H2", "share_of_atoms": 0.25}], "energy_above_that_mixture_meV_per_atom": 51}, "notes_on_the_results": {"notes": ["Through its 6 H, Li shares edges with 3 Li and 3 Pd, and corners with 3 Li (Li–H–Li 87 to 151°) and 1 Pd. Through its 6 H, Pd shares edges with 6 Li, and corners with 2 Li and 2 Pd (Pd–H–Pd 180°).", "No moments survive from a start with parallel spins."]}, "run_times": {"relaxation_and_ground_state": ["The learned potential PET-MAD, first guess at the structure, which DFT may not use (16 atoms): 20 s on 4 vCPUs (AMD EPYC).", "r²SCAN single point, 2 runs (16 atoms): 7 s (240 k-points, light settings) and 15 s (80 k-points, spin-polarised) on 4 vCPUs (Intel Xeon).", "r²SCAN single point, 2 runs (16 atoms): 4 s (240 k-points, spin-polarised, light settings) and 7 s (640 k-points) on 16 vCPUs.", "r²SCAN relaxation (16 atoms, 240 k-points, 7 steps): 10 s on 16 vCPUs (Intel Xeon).", "r²SCAN single point with band energies (16 atoms, 384 k-points, bands at 270 k-points): 8 s on 16 vCPUs (Intel Xeon).", "Together these used 11 vCPU-minutes."]}}